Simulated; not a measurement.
{"formula": "TiRh3Zn2", "space_group": "P4/mmm", "property": "plasma frequency and Fermi velocity", "method": {"name": "r²SCAN", "program": "The DFT code and BoltzTraP2 26.3.1", "known_error": "In our tests on 28 metals, its plasma frequencies missed the measured ones by 13% in the median and were mostly too high, most of all in the magnets Fe and FeSn, at 1.7 and 2.6 times the measured."}, "notes": ["BoltzTraP2 interpolated the bands from 234 irreducible k-points. The sums over the Fermi surface are at 300 K, without spin–orbit coupling. The plasma frequency is Drude's, unscreened. All electrons are taken to have one mean free path λ, which isn't calculated. Correlations that make electrons heavier are left out."], "structure": {"cell": {"a": 3.051, "c": 8.849}, "sites": [["Ti", "1a", 0, 0, 0], ["Rh", "1d", 0.5, 0.5, 0.5], ["Rh", "2h", 0.5, 0.5, 0.1664], ["Zn", "2g", 0, 0, 0.34]], "relaxed_in": "r²SCAN", "starting_structure": "a calculated one from the Alexandria database"}, "values": {"plasma_frequency_eV": 3.96, "rms_fermi_velocity_1e5_m_per_s": 4.95, "resistivity_times_mean_free_path_1e-16_ohm_m2": 16.8, "lowest_plasma_frequency_eV": 3.87, "highest_plasma_frequency_eV": 4.13, "resistivity_times_mean_free_path_along_best_axis_1e-16_ohm_m2": 15.6, "resistivity_times_mean_free_path_along_worst_axis_1e-16_ohm_m2": 17.5}, "ground_state": {"method": "r²SCAN", "program": "dft", "energy_above_hull_meV_per_atom": 41, "magnetic_order": "none"}, "notes_on_the_results": {"notes": ["The plasma frequency is 3.87 eV in the ab plane and 4.13 along c, with a root mean square of 3.96. On their own k-mesh, these sums have 0.34 states per eV and atom at the Fermi level.", "The resistivity times λ is 17.5 × 10⁻¹⁶ Ω m² in the ab plane and 15.6 along c, with a harmonic mean of 16.8.", "The remaining notes are on the crystal's structure and ground state.", "The crystal lies 41 meV per atom above another structure of this formula, one from Alexandria in space group Cmmm."]}, "run_times": {"this_property": ["r²SCAN single point with band energies, 3 runs (6 atoms, 486 k-points): from 15 s (bands at 98 k-points) to 33 s (bands at 320 k-points) on 4 vCPUs (Intel Xeon), summing to 71 s.", "BoltzTraP2, band interpolation and Boltzmann transport, 2 runs (6 atoms, 8 bands): 7 s (98 irreducible k-points) and 11 s (234 irreducible k-points) on 4 vCPUs (AMD EPYC).", "Together these used 5.9 vCPU-minutes."]}}